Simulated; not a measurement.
{"formula": "La2Au2As3", "space_group": "C2/m", "property": "Bader charges", "method": {"name": "r²SCAN, with Bader's analysis of the density", "program": "our DFT code", "known_error": "In our tests on over 100 crystals, our DFT code's and VASP's mean charges of an element differed by 0.01 e in the median, and by about 0.3 e at most, in perchlorates, where our DFT code's match a calculation with all the electrons."}, "notes": ["Sites are numbered by element in the order of the structure's list, and are given only where an element's atoms differ by 0.05 e or more.", "A Bader charge is not an oxidation state: in a salt it's usually smaller, and in an alloy it also counts how the atoms share the space.", "Our own script averages the atoms' charges, and gives any maximum of the density on a bond between two like atoms of a non-metal or metalloid to those atoms.", "Electrons between the atoms, as in an electride, count as an atom's unless the density has a maximum there.", "The values leave out spin–orbit coupling."], "caution": "The crystal's structure or ground state is in some doubt; see the notes after the results.", "values": {"mean_charges_e": {"La": 1.65, "Au": -0.46, "As": -0.79}, "charges_of_unlike_sites_e": {"Au1": -0.39, "Au2": -0.54, "As1": -0.63, "As2": -0.87, "As3": -0.87}, "mean_basin_volumes_Å3": {"La": 21.9, "Au": 24.5, "As": 25.5}}, "structure": {"cell": {"a": 16.003, "b": 4.406, "c": 12.035, "beta": 127.11}, "sites": [["La", "4i", 0.0987, 0, 0.4284], ["La", "4i", 0.2408, 0, 0.8437], ["Au", "4i", 0.1153, 0, 0.1701], ["Au", "4i", 0.4379, 0, 0.1875], ["As", "4i", 0.1144, 0, 0.9561], ["As", "4i", 0.3384, 0, 0.6839], ["As", "4i", 0.4141, 0, 0.3848]], "relaxed_in": "r²SCAN", "starting_structure": "a calculated one from the Alexandria database"}, "ground_state": {"method": "r²SCAN", "program": "our DFT code", "energy_above_hull_meV_per_atom": 21, "magnetic_order": "none"}, "notes_on_the_results": {"notes": ["The remaining notes are on the crystal's structure and ground state.", "The ground state's bands, in r²SCAN, touch or overlap only slightly, and that functional can close a real gap."]}, "run_times": {"this_property": ["Our DFT code, r²SCAN single point with Bader charges (14 atoms, 300 k-points): 28 s on 16 vCPUs (AMD EPYC)."]}}